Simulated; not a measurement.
{"series": "Co(tmeda)* (tmeda is tetramethylethylenediamine, C6H16N2), on the clean faces of conductors", "what_changes": "the face", "about": "These values are gathered from the members' own records, and the series may have further members that aren't given here. A pair of members is compared in the methods that have both. The methods disagree on it if two put it in opposite orders, each by more than any stated margin, and it's otherwise too close to tell if one is within that margin. Signs are counted likewise. A percentage is null where the mean size is within the margin. Agreement between methods doesn't show that they're right.", "quantities": [{"quantity": "the energy of Co(solid) + 6 CH4(g) + 2 NH3(g) → Co(tmeda)* + 7 H2(g), in eV", "methods_and_checks": ["Plane-wave PAW DFT. rev-vdW-DF2 made the structures and vibrations, from starts that learned potentials proposed, and r²SCAN+rVV10, optB88-vdW and RPBE are single points on those structures. optB88-vdW is close kin to rev-vdW-DF2, so their agreement shows little, and RPBE has no dispersion, so it binds large fragments too weakly. A star marks what is adsorbed. Each fragment is alone in its cell on a clean face, where a film that grows is crowded and rough. Energies are electronic, with no zero-point energy unless they say so. Against 9 binding energies of H, O and small molecules on Ru, Rh and Ir, derived from measurements, the mean absolute error was 0.33 eV (29% of the mean size) in rev-vdW-DF2, 0.49 (43%) in r²SCAN+rVV10, 0.33 (29%) in optB88-vdW and 0.29 (25%) in RPBE. In rev-vdW-DF2, all of them were too strong. RPBE's error is mostly that of NH₃ and two alkanes, which it binds too weakly or not at all. In rev-vdW-DF2, 7 differences between them of over 0.2 eV (0.61 on average) were 25% off, and 100% had the right sign. So rev-vdW-DF2 missed our pass mark (0.2 eV and 25%, with differences under 50% off and 85% right in sign). Trends between faces are barely tested. No measured case had a halogen, a precursor or a large ligand, or was on Mo or a compound. In all 26 whole reactions that were checked against tabulated enthalpies (of metal halides, carbonyls and RuO₄), all four methods put the way from the gaseous precursor to the film too far uphill, by a mean 1.6 to 1.9 eV a molecule (47% to 57% of the mean size). Their spread doesn't show this error, and how it's shared among the steps is unknown."], "members": [{"member": "Co(0001)", "rev-vdW-DF2": 4.53, "r²SCAN+rVV10": 4.8, "optB88-vdW": 4.3, "RPBE": 7.28}, {"member": "CoAl(110)", "note": "It has a moment, but r²SCAN+rVV10 would make the whole slab a magnet. So that method ran without spin, and its energy includes rev-vdW-DF2's change with spin, of -0.63 eV. It has a moment in RPBE that differs from rev-vdW-DF2's by over 2 μB, so that energy may include the slab's own magnetism. The solid metal has r²SCAN+rVV10's own change with spin, which is larger than rev-vdW-DF2's. So no energy against it is given in that method where the surface takes rev-vdW-DF2's.", "rev-vdW-DF2": 4.49, "optB88-vdW": 4.3, "RPBE": 6.94}, {"member": "CoSi(100)", "rev-vdW-DF2": 4.52, "r²SCAN+rVV10": 5.2, "optB88-vdW": 4.37, "RPBE": 7.54}, {"member": "CoSi₂(110)", "note": "In DFT 1 of its 7 starts didn't stay whole, and the lowest of those became Co* + tmeda*, so this minimum may be a high and short-lived one, whose energy is no guide to how strongly the face binds it.", "rev-vdW-DF2": 3.63, "r²SCAN+rVV10": 4.2, "optB88-vdW": 3.62, "RPBE": 6.71}, {"member": "CoSi₂(111)", "rev-vdW-DF2": 3.73, "r²SCAN+rVV10": 4.39, "optB88-vdW": 3.65, "RPBE": 6.59}], "agreement": {"margin": 0.05, "all methods but RPBE": {"on_each_member's_sign": {"agree": 5, "disagree": 0}, "on_each_pair's_order": {"agree": 6, "disagree": 0, "too_close_to_tell": 4}}, "all methods": {"on_each_member's_sign": {"agree": 5, "disagree": 0}, "on_each_pair's_order": {"agree": 6, "disagree": 1, "too_close_to_tell": 3}}, "optB88-vdW against rev-vdW-DF2": {"on_each_member's_sign": {"agree": 5, "disagree": 0}, "on_each_pair's_order": {"agree": 6, "disagree": 0, "too_close_to_tell": 4}, "mean_difference": -0.132, "mean_absolute_difference_as_percent_of_the_mean_size": 3.2, "mean_absolute_difference_in_changes_between_members_as_percent_of_their_mean_size": 21.2}, "r²SCAN+rVV10 against rev-vdW-DF2": {"on_each_member's_sign": {"agree": 4, "disagree": 0}, "on_each_pair's_order": {"agree": 5, "disagree": 0, "too_close_to_tell": 1}, "mean_difference": 0.545, "mean_absolute_difference_as_percent_of_the_mean_size": 13.3, "mean_absolute_difference_in_changes_between_members_as_percent_of_their_mean_size": 37.8}, "RPBE against rev-vdW-DF2": {"on_each_member's_sign": {"agree": 5, "disagree": 0}, "on_each_pair's_order": {"agree": 6, "disagree": 1, "too_close_to_tell": 3}, "mean_difference": 2.83, "mean_absolute_difference_as_percent_of_the_mean_size": 67.8, "mean_absolute_difference_in_changes_between_members_as_percent_of_their_mean_size": 59.1}}}]}